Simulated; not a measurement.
{"formula": "Cd2(SO4)(OH)2", "space_group": "P2_1/c", "property": "refractive index and optical absorption", "method": {"name": "r²SCAN by independent particles, moved to HSE06's gap, without excitons, local fields, phonons or spin–orbit coupling", "program": "dft", "known_error": "In our tests on 54 crystals with direct gaps over 1.2 eV, it missed the refractive index measured below the gap by 3% on average, while Abbe numbers were about a quarter too high, and absorption near the edge was often only half the measured."}, "notes": ["The remaining notes are on the crystal's structure and ground state.", "The gap in r²SCAN is typically 20 to 30% too narrow, by our tests."], "values": {"refractive_index_at_long_wavelengths": 1.68, "electronic_permittivity": 2.82, "refractive_index_at_589_nm": 1.7, "refractive_index_at_589_nm_by_polarisation": {"at 4° from a": 1.69, "along b": 1.7, "nearly perpendicular to the ab plane": 1.7}, "birefringence_at_long_wavelengths": 0.012, "birefringence_at_589_nm": 0.014, "abbe_number": 56, "onset_of_direct_absorption_at_1_per_μm_eV": 5.37, "onset_above_band_gap_eV": 0.67, "onset_of_direct_absorption_at_10_per_μm_eV": 6.53, "direct_absorption_at_589_nm_per_μm": 0, "efficiency_of_an_ideal_solar_cell_0.5_μm_thick_by_direct_absorption_percent": 0.0}, "structure": {"cell": {"a": 6.958, "b": 7.56, "c": 11.439, "beta": 119.86}, "sites": [["Cd", "4e", 0.1553, 0.0353, 0.1676], ["Cd", "4e", 0.3273, 0.1663, 0.5026], ["H", "4e", 0.0775, 0.7146, 0.0457], ["H", "4e", 0.2348, 0.6746, 0.867], ["S", "4e", 0.3097, 0.0082, 0.7819], ["O", "4e", 0.0281, 0.1899, 0.9753], ["O", "4e", 0.1573, 0.5914, 0.312], ["O", "4e", 0.2462, 0.5154, 0.1389], ["O", "4e", 0.3029, 0.2002, 0.8088], ["O", "4e", 0.3199, 0.5687, 0.8756], ["O", "4e", 0.4608, 0.0587, 0.13]], "relaxed_in": "r²SCAN", "starting_structure": "a calculated one from the Materials Project"}, "ground_state": {"method": "r²SCAN", "program": "dft", "energy_above_hull_meV_per_atom": 0, "magnetic_order": "none"}, "notes_on_the_results": {"notes": ["Every transition is moved up by 1.22 eV, which makes the least direct gap 4.86 eV, as in HSE06. The band gap in HSE06 is 4.70 eV, and without phonons nothing is absorbed between the two.", "The transition across r²SCAN's least direct gap, at Γ, is forbidden or nearly so: its Kane energy 2|p|²/m is under 0.01 eV. The first transition at that point whose mean Kane energy is 1 eV or more lies 1.17 eV higher.", "Direct absorption that is under 1 per μm, but can still matter in a thick piece, begins at the least direct gap of 4.86 eV.", "Some polarisation reaches 1 per μm at 5.27 eV, and at 5.56 eV all of them do, a spread of 0.29 eV. The first polarisation lies at 56° from c and the last along b, 90° apart.", "Up to 12 eV, the mean ε₂, smoothed by 0.1 eV, has a peak of 2.9 at 11.2 eV.", "The onsets share the error of HSE06's gap. In our tests on crystals other than halides to which it gave 4 to 6 eV, HSE06 missed 14 measured band gaps by 0.4 eV on average, nearly always too narrow, and 28 edges of absorption by as much, either way."]}, "run_times": {"this_property": ["HSE06 single point with band energies (44 atoms, 12 k-points, bands at 7 k-points): 37 s on 16 vCPUs (AMD EPYC).", "r²SCAN single point with independent-particle optics (44 atoms, 36 k-points, 18-point k-mesh for the optics, 286 bands, k·p interpolation between the k-points): 43 s on 16 vCPUs (AMD EPYC).", "r²SCAN single point with independent-particle optics (44 atoms, 36 k-points, 1 k-point for the optics, 71 empty bands): 22 s on 16 vCPUs (AMD EPYC).", "Together these used 27 vCPU-minutes."]}}